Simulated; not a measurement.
{"formula": "Cu2PdBr8", "space_group": "C2/m", "property": "relaxed structure and formation energy", "method": {"name": "r²SCAN+rVV10", "program": "dft", "known_error": "On layered crystals in our tests, it missed measured formation enthalpies by 0.08 eV per atom and volumes by 1.9% on average. Its competing phases and elements may have used any of our builds. Put on one zero, their energies agreed within 0.13 meV per atom in nine of ten, but about one magnetic run in fifty ended in another state."}, "notes": ["The hull is built from a list of measured and predicted phases of these elements, in the same method. Most of those were relaxed by a learned potential and then loosely by DFT, which in a few left the potential's cell as it was.", "In our tests the cohesive energies of 22 transition metals missed by 0.4 eV per atom on average, and a compound carries its elements' errors in proportion.", "The states at the Fermi level are averaged over about 0.1 eV.", "A label such as Br1 counts that element's sites, in the structure's order.", "The formation energy is relative to fcc Cu, fcc Pd (ferromagnetic in r²SCAN+rVV10, unlike the real metal; the moments lower that metal by about 10 meV per Pd atom) and solid Br₂.", "Our list of phases has no other structure of this formula, so none was compared.", "r²SCAN binds monovalent Cu in halides too weakly against divalent Cu and the metal, by 0.3 to 0.5 eV for each Cu atom in our tests against measurement. So it makes the real CuCl, CuBr and CuI unstable, and halides with less Cu too stable."], "caution": "Some of these results are doubtful; see the notes after them.", "structure": {"cell": {"a": 10.475, "b": 9.998, "c": 6.254, "beta": 105.57}, "sites": [["Cu", "4i", 0.1925, 0, 0.6392], ["Pd", "2a", 0, 0, 0], ["Br", "4i", 0.2245, 0, 0.2859], ["Br", "4i", 0.4244, 0, 0.8026], ["Br", "8j", 0.0882, 0.1763, 0.7954]], "relaxed_in": "r²SCAN+rVV10", "before_relaxation": {"source": "a calculated one from the Alexandria database", "space_group": "C2/m", "cell": {"a": 11.245, "b": 11.253, "c": 6.516, "beta": 108.98}, "sites": [["Cu", "4i", 0.1987, 0, 0.6799], ["Pd", "2a", 0, 0, 0], ["Br", "4i", 0.2114, 0, 0.3271], ["Br", "4i", 0.4222, 0, 0.8013], ["Br", "8j", 0.0937, 0.1551, 0.8233]]}}, "values": {"formation_energy_eV_per_atom": -0.254, "energy_above_hull_meV_per_atom": 104, "cohesive_energy_eV_per_atom": 2.49, "band_gap_eV": 0.0, "states_at_fermi_level_per_eV_per_atom": 0.37, "unenhanced_sommerfeld_coefficient_mJ_per_K2_per_mol_of_atoms": 0.87, "density_g_per_cm3": 4.59, "volume_Å3_per_atom": 28.68, "magnetic_order": "none", "dimensions_of_bonding": 2, "is_polar": false, "nearest_neighbours_Å": {"Cu–Br": 2.32, "Pd–Br": 2.5}, "neighbours": {"Cu": "4 Br (1 at 2.32, 1 at 2.37 and 2 at 2.41 Å) [CuBr₄, with angles of 91, 94, 110 and 126°]", "Pd": "6 Br (4 at 2.50 and 2 at 2.54 Å) [PdBr₆ octahedron]", "Br1": "1 Cu at 2.32 Å and 1 Pd at 2.54 Å (Cu–Br–Pd 109°)", "Br2": "1 Cu at 2.37 Å and 1 Br at 2.55 Å (Cu–Br–Br 136°)", "Br3": "1 Cu at 2.41 Å and 1 Pd at 2.50 Å (Cu–Br–Pd 88°)"}, "shortest_distances_of_other_pairs_Å": {"Cu–Pd": 3.41, "Cu–Cu": 3.94}, "lowest_mixture_of_other_formulas": [{"formula": "CuBr2", "space_group": "C2/m", "share_of_atoms": 0.545, "formation_energy_eV_per_atom": -0.422, "structure_is_from": "the Materials Project"}, {"formula": "PdBr3", "space_group": "C2/c", "share_of_atoms": 0.364, "formation_energy_eV_per_atom": -0.351, "structure_is_by_analogy": true}, {"formula": "Br2", "share_of_atoms": 0.091}], "energy_above_that_mixture_meV_per_atom": 104}, "notes_on_the_results": {"notes": ["DFT reaches this structure both by itself and after a learned potential has taken the relaxation's first steps. No distortion of lower symmetry was looked for, except any that an order of spins or orbitals brings, so the crystal may be unstable against one.", "Through its 4 Br, Cu shares an edge with 1 Pd, and a corner with 1 Pd. Through its 6 Br, Pd shares edges with 2 Cu, and corners with 2 Cu.", "The strongest bonds, judged by their lengths, form layers, and the shortest contact between those is Br–Br at 3.67 Å.", "No lower state came from starting with parallel or opposed spins. The first, coarse run had moments, which died in the relaxation.", "By the formula's charges, there are holes on its Cu or its anions, which r²SCAN+rVV10 may spread too far. So the real crystal may have moments or a gap, as most other salts with such holes do in our calculations."]}, "run_times": {"relaxation_and_ground_state": ["The learned potential PET-MAD, first guess at the structure, which DFT may not use (11 atoms): 18 s on 4 vCPUs (AMD EPYC).", "r²SCAN+rVV10 single point, 4 runs (11 atoms): from 11 s to 16 s (both of those: 96 k-points, light settings) on 4 vCPUs (Intel Xeon), summing to 54 s.", "r²SCAN+rVV10 single point, 13 runs (spin-polarised, light settings): from 8 s (11 atoms, 96 k-points) to 23 s (22 atoms, 48 k-points) on 16 vCPUs, summing to 3.3 min.", "r²SCAN+rVV10 relaxation, 6 runs (11 atoms): from 8 s (48 k-points, 4 steps) to 61 s (120 k-points, spin-polarised, 11 steps) on 16 vCPUs (Intel Xeon), summing to 2.5 min.", "r²SCAN+rVV10 single point with band energies (11 atoms, 160 k-points, bands at 222 k-points): 19 s on 16 vCPUs (Intel Xeon).", "Together these used 1.7 vCPU-hours."]}}